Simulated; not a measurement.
{"formula": "Ti2V2Co", "space_group": "I4/mmm", "property": "magnetic moments under pressure", "method": {"name": "r²SCAN, from cells of slightly less and more volume with the shape and atoms relaxed, at 0 K", "program": "dft", "known_error": "In our tests of r²SCAN on three strongly magnetic metals, the net moment's fall with pressure was within 12% of the measured one in two of them, but three times too small in YFe₂, and in 29 crystals whose d ln m/d ln V was 1 or more, another meta-GGA found no magnetic order in half, and typically differed by a factor of two in the rest."}, "notes": ["The remaining notes are on the crystal's structure and ground state.", "r²SCAN puts the magnetic metals Cr, Fe and Co too low in energy beside many of their compounds, so one that has been made can seem unstable, most of all where that element is among its competing phases.", "r²SCAN can give a metal moments that are too large, or that the real one lacks, and can choose the wrong order."], "caution": "The crystal's structure or ground state is in some doubt; see the notes after the results.", "values": {"log_moment_slope_with_log_volume": 2.66, "hydrostatic_bulk_modulus_GPa": 158}, "structure": {"cell": {"a": 3.028, "c": 15.175}, "sites": [["Ti", "4e", 0, 0, 0.4024], ["V", "4e", 0, 0, 0.2071], ["Co", "2a", 0, 0, 0]], "relaxed_in": "r²SCAN", "starting_structure": "a calculated one from the Alexandria database"}, "ground_state": {"method": "r²SCAN", "program": "dft", "energy_above_hull_meV_per_atom": 18, "magnetic_order": "antiferromagnetic", "kind_of_order_is_decided_in_this_method": false}, "notes_on_the_results": {"notes": ["With 2% less and more volume (steps of 0.02 in ln V), and the shape and atoms relaxed, in the same magnetic order, the pressure changes by +3.28 and −3.03 GPa, which is a bulk modulus of 158 GPa. Each 1% of volume changes a by 0.34% and c by 0.32%.", "The integral of the spin density's size, which is 0.42 μB per atom, changes by −5.26% when squeezed and by +5.39% when stretched, so d ln m/d ln V is 2.66.", "The remaining notes are on the crystal's structure and ground state.", "The magnetic order is undecided, since the lowest states are too close to rank with confidence."]}, "run_times": {"this_property": ["r²SCAN relaxation in a fixed cell, 5 runs (10 atoms, 676 k-points, spin-polarised, 3 steps): 19 to 23 s each on 16 vCPUs (AMD EPYC), summing to 1.7 min."]}}